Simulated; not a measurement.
{"formula": "Mg2Ag5Al3", "space_group": "C2/m", "property": "orbital make-up of the electronic states", "method": {"name": "r²SCAN, with Löwdin's projections of the states", "program": "our DFT code", "known_error": "In our tests on 61 crystals, our DFT code and VASP agreed within 0.05 eV on a centre and 1 point on a share nine times in ten, but another choice of orbitals often changes a share by 10 to 60% of itself, and typically moves a centre by 0.1 eV, or by 0.3 for an early metal's d and 0.7 for a metal's p."}, "notes": ["Our DFT code projects the states on free atoms' orbitals, made orthogonal by Löwdin's method, and our own script averages over energy, so counts and shares are approximate.", "A shell's centre is the mean energy of the middle 80% of its filled states, over all its element's atoms, and its marks are the means around their 10% and 90% points. Its count includes its share of the bonds, so a formally empty shell has one too.", "Energies are from the Fermi level, and states are counted down to −12 eV, or −17 for Al 3p. A shell may have gaps between its marks, so its centre is a mean and needn't be a level. Weight in a distant band can pull a mark far out, and the centre too.", "Densities of states are of both spins, and are converged to about 5%, except beside narrow peaks and in dips. Those at the Fermi level are averaged over about 0.1 eV, so beside a steep edge they take in its tail."], "caution": "Some of these results are doubtful; see the notes after them.", "structure": {"cell": {"a": 9.657, "b": 4.4, "c": 8.469, "beta": 90.71}, "sites": [["Mg", "4i", 0.4519, 0, 0.7793], ["Ag", "2a", 0, 0, 0], ["Ag", "4i", 0.1679, 0, 0.7478], ["Ag", "4i", 0.3391, 0, 0.4649], ["Al", "2c", 0, 0, 0.5], ["Al", "4i", 0.2622, 0, 0.0962]], "relaxed_in": "r²SCAN", "starting_structure": "a calculated one from the Alexandria database"}, "values": {"filled_shells": {"Ag 4d": {"electrons_per_atom": 9.8, "centre_eV": -5.63, "lower_mark_eV": -6.7, "upper_mark_eV": -4.4}, "Al 3p": {"electrons_per_atom": 2.8, "centre_eV": -3.41, "lower_mark_eV": -6.9, "upper_mark_eV": -0.7}}, "states_at_the_fermi_level_per_eV_per_atom": 0.25, "mean_states_per_eV_per_atom_in_ranges_from_the_fermi_level": {"−1.5 to 0 eV": 0.29, "−0.3 to 0 eV": 0.24, "0 to 0.3 eV": 0.25, "0 to 1.5 eV": 0.28}, "shares_at_the_fermi_level_percent": {"Al 3p": 44, "Ag 4d": 8, "the rest": 49}, "states_at_the_fermi_level_per_eV_per_atom_of_its_element": {"Ag 4d": 0.039, "Al 3p": 0.36}}, "ground_state": {"method": "r²SCAN", "program": "our DFT code", "energy_above_hull_meV_per_atom": 93, "magnetic_order": "none"}, "notes_on_the_results": {"notes": ["Within 1.5 eV of the Fermi level the density of states, per eV and atom and averaged over about 0.1 eV, is highest (0.36) at −1.40 eV. Within 1.5 eV of the Fermi level it is lowest (0.23) at +0.40 eV.", "The rest of the states lies in shells that aren't named, such as most elements' outer s, or in no orbital, as between the atoms. At the Fermi level it is so large that the named shells are a poor description. Most metals' empty p shells aren't projected on, so their neighbours' counts and shares take in part of that weight."]}, "run_times": {"this_property": ["Our DFT code, r²SCAN single point with density of states (10 atoms, 405 k-points, 2,048-point k-mesh for the density of states): 27 s on 16 vCPUs (AMD EPYC)."]}}